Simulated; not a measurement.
{"formula": "Bi2SeS2", "space_group": "R-3m", "property": "surface energy and band edges", "of": {"face": "(0 0 0 1)", "termination": "S, with Bi at 1.40 Å beneath it as cut"}, "method": {"name": "r²SCAN+rVV10 on a slab, with HSE06 for the band edges that are marked so", "program": "dft", "known_error": "In our tests on ten faces, ionisation energies were on average 0.4 eV off in HSE06 and 0.8 in r²SCAN, and up to 1.1 and 1.7 too low (MgO), and seven faces' affinities 0.3 and 0.4 eV off on average, and up to 0.9 and 1.2; the surface energy is untested."}, "notes": ["Layers, chains or molecules can stay where the learned potential left them, with forces under the limit, so the outer atoms' moves are unsure.", "The cut breaks no bond between nearest neighbours.", "The slab is bare and stoichiometric. A learned potential (PET-OMat) chose its cut and starting positions, from which r²SCAN+rVV10 relaxed it, with its middle held. A reconstruction may have been missed.", "The remaining notes are on the crystal's structure and ground state.", "The ground state's two gaps alone don't show whether spin–orbit coupling has inverted the bands.", "Without spin–orbit coupling, the gap in r²SCAN+rVV10 of a compound of Pb, Bi or Po can be far wider than the real one, as it is in PbTe and Bi₂Te₃.", "With spin–orbit coupling a gap in r²SCAN+rVV10 is usually too narrow, unless the bands are inverted, so it needn't be nearer the real one than the gap without."], "caution": "Some of these results are doubtful; see the notes after them.", "structure": {"cell": {"a": 4.065, "c": 28.455}, "sites": [["Bi", "6c", 0, 0, 0.4027], ["Se", "3a", 0, 0, 0], ["S", "6c", 0, 0, 0.2147]], "relaxed_in": "r²SCAN+rVV10", "starting_structure": "a calculated one from the Alexandria database", "slab": {"atoms": 15, "thickness_A": 28.5, "surface_cell": {"a": 4.07, "b": 4.07, "gamma": 120.0}}}, "values": {"surface_energy_J_per_m2": 0.14, "cleavage_energy_meV_per_A2": 17.8, "ionisation_energy_eV": 6.33, "electron_affinity_eV": 5.27, "ionisation_energy_hse06_eV": 6.57, "electron_affinity_hse06_eV": 5.22, "gap_at_face_eV": 1.06, "tensile_surface_stress_averaged_over_directions_N_per_m": 0.1, "outer_atoms_move_out_from_slab_middle_A": {"S": -0.01}}, "ground_state": {"method": "r²SCAN+rVV10", "program": "dft", "energy_above_hull_meV_per_atom": 42, "magnetic_order": "none"}, "notes_on_the_results": {"notes": ["The values leave out spin–orbit coupling, which takes the crystal's gap from 1.06 to 0.37 eV, and can move both band edges. If it inverts the bands, the real face may have states that cross the gap."]}, "run_times": {"this_property": ["The learned potential PET-OMat, first guess at the structure, which DFT may not use (5 atoms): 7 s on 4 vCPUs (Intel Xeon).", "The learned potential PET-OMat, screening and relaxations of candidate slabs (at most 128 atoms, 14 faces): 84 s on 16 vCPUs (Intel Xeon).", "r²SCAN+rVV10 relaxation in a fixed cell (10 atoms, 16 k-points, cell with vacuum, 4 steps): 10 s on 4 vCPUs (Intel Xeon 6975P-C).", "r²SCAN+rVV10 single point, 2 runs: 5 s (10 atoms, 25 k-points, cell with vacuum) and 8 s (5 atoms, 75 k-points) on 4 vCPUs (Intel Xeon).", "r²SCAN+rVV10 relaxation in a fixed cell (15 atoms, 16 k-points, cell with vacuum, 2 steps): 12 s on 4 vCPUs (AMD EPYC).", "r²SCAN+rVV10 single point, 2 runs (cell with vacuum): 6 s (10 atoms, 9 k-points) and 13 s (15 atoms, 25 k-points) on 4 vCPUs (AMD EPYC).", "r²SCAN+rVV10 single point with band energies (15 atoms, 25 k-points, bands at 16 k-points, cell with vacuum): 9 s on 16 vCPUs (AMD EPYC).", "r²SCAN+rVV10 single point with band energies, 2 runs (5 atoms, bands at 1 k-point): 5 s (121 k-points) and 6 s (50 k-points) on 4 vCPUs (AMD EPYC).", "HSE06 single point with band energies (5 atoms, 121 k-points, bands at 5 k-points): 15 s on 16 vCPUs (AMD EPYC).", "HSE06 single point (10 atoms, 9 k-points, cell with vacuum): 9 s on 16 vCPUs (AMD EPYC).", "Together these used 36 vCPU-minutes."]}}